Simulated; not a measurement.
{"formula": "Li3Ni2Fe2O8", "space_group": "P-1", "property": "magnetic ordering temperature, exchange couplings and magnons", "method": {"name": "r²SCAN linear response, with a classical Monte Carlo", "program": "The DFT code and UppASD 6.0.2", "known_error": "On insulators it came within a fifth of the measured ordering temperature for 10 of 16 in our first test, but within a quarter for only 3 of 11 in a second, where it gave 0.5 to 5 times the measured one."}, "notes": ["The spins are turned slightly, with all the electrons free to relax, and the energy is mapped on E = −Σ J e·e over pairs of unit vectors, so a positive J favours parallel spins.", "The response is on a k-mesh of 729 points, with 162 empty bands and a smearing of 0.1 eV.", "The response leaves out the U with which the crystal was relaxed.", "The Curie–Weiss temperature is much rougher than an ordering temperature, and can have the wrong sign where couplings compete.", "An element's sites are numbered as they come in the structure.", "The remaining notes are on the crystal's structure and ground state.", "In our tests on oxides, the gap in r²SCAN with a U missed measured ones by 0.5 eV on average, and was about as often too wide as too narrow.", "r²SCAN+U can choose the wrong magnetic order, or give one to a crystal that really has none."], "values": {"curie_temperature_K": null}, "structure": {"cell": {"a": 5.793, "b": 5.775, "c": 5.799, "alpha": 118.91, "beta": 119.58, "gamma": 90.53}, "sites": [["Li", "1a", 0, 0, 0], ["Li", "1c", 0, 0.5, 0], ["Li", "1f", 0.5, 0, 0.5], ["Ni", "1d", 0.5, 0, 0], ["Ni", "1e", 0.5, 0.5, 0], ["Fe", "1g", 0, 0.5, 0.5], ["Fe", "1h", 0.5, 0.5, 0.5], ["O", "2i", 0.2595, 0.7227, 0.9777], ["O", "2i", 0.262, 0.2692, 0.4847], ["O", "2i", 0.2745, 0.7255, 0.5044], ["O", "2i", 0.2923, 0.2912, 0.0492]], "relaxed_in": "r²SCAN+U (U = 2.4 eV on Ni and 2.5 eV on Fe)", "starting_structure": "a calculated one from the Materials Project"}, "ground_state": {"method": "r²SCAN+U", "program": "dft", "energy_above_hull_meV_per_atom": 62, "magnetic_order": "ferrimagnetic"}, "notes_on_the_results": {"notes": ["Since this calculation closes the gap, none of the figures below is given as a value.", "In this calculation it is a metal, although the ground state has a gap, so what follows are a metal's couplings and may be far from the insulator's. Its spins are Ni1 1.96, Fe1 5.28 and Fe2 2.25 μB, with what they induce around them. The moments on Ni2 (0.87 μB), O1 (0.11 μB), O2 (0.13 μB) and O3 (0.12 μB) count as induced, and not as spins.", "The chief couplings in meV, each with the first atom's number of such neighbours and how their spins lie: Fe1–Fe2 −17.8 (2 at 2.90 Å, opposed), −2.6 (2 at 5.04 Å, opposed); Ni1–Fe1 +2.5 (2 at 2.93 Å, parallel); Ni1–Fe2 −23.5 (2 at 2.94 Å, opposed); Fe1–Fe1 −5.2 (2 at 5.80 Å, parallel), −0.1 (2 at 5.80 Å, parallel); Fe2–Fe2 +3.1 (4 at 5.80 Å, parallel).", "All of one atom's couplings add up to: Ni1 +54.0, Fe1 +42.0, Fe2 +110 meV. In such a sum each counts as positive where it favours this order. The model fades them out between 7 and 14 Å, and each sum is of the faded ones, though the chief couplings are given whole. In the model, parallel spins lie 62 meV per spin above this order, with the structure held.", "In the model this order is stable against every small turn, so no spiral, canting or other order lies lower.", "In a classical Monte Carlo (UppASD) it orders at 178 K, against 294 K in mean field. The Curie–Weiss temperature is −154 K. In a ferrimagnet the Curie–Weiss temperature describes only the susceptibility far above the transition, and says little about the transition itself.", "Magnons, by UppASD's linear spin-wave theory without anisotropy: their band is 113 meV wide, and the stiffness D of ħω = Dq² is 155 meV Å², the geometric mean of three principal values that run from 110 to 250. That is an exchange stiffness A of 2.2 pJ/m. The higher magnons would be broadened by the electrons' spin flips."]}, "run_times": {"this_property": ["r²SCAN single point (15 atoms, 5×5×5 k-mesh, spin-polarised, light settings): 16 s on 16 vCPUs (Intel Xeon).", "r²SCAN single point with exchange couplings (15 atoms, 9×9×9 k-mesh, spin-polarised): 2.6 h on 32 vCPUs (Intel Xeon).", "UppASD, classical Heisenberg Monte Carlo temperature scan with the model's ground state and spin waves (3 spins and 359 couplings per cell, supercells of some thousands of spins): 25 s on 16 vCPUs (AMD EPYC).", "Together these used 85 vCPU-hours."]}}